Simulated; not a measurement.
{"formula": "NaZn2(SeO3)2(OH)", "space_group": "Pnma", "property": "refractive index and optical absorption", "method": {"name": "r²SCAN by independent particles, moved to HSE06's gap, without excitons, local fields, phonons or spin–orbit coupling", "program": "dft", "known_error": "In our tests on 54 crystals with direct gaps over 1.2 eV, it missed the refractive index measured below the gap by 3% on average, while Abbe numbers were about a quarter too high, and absorption near the edge was often only half the measured."}, "notes": ["The remaining notes are on the crystal's structure and ground state.", "The gap in r²SCAN is typically 20 to 30% too narrow, by our tests."], "structure": {"cell": {"a": 13.287, "b": 6.055, "c": 8.333}, "sites": [["Na", "4c", 0.2494, 0.25, 0.1269], ["Zn", "4a", 0, 0, 0], ["Zn", "4c", 0.3877, 0.25, 0.7874], ["H", "4c", 0.3417, 0.25, 0.4707], ["Se", "4c", 0.0269, 0.25, 0.3822], ["Se", "4c", 0.1707, 0.25, 0.774], ["O", "4c", 0.1096, 0.25, 0.9578], ["O", "4c", 0.4013, 0.25, 0.5369], ["O", "4c", 0.4113, 0.25, 0.0314], ["O", "8d", 0.0174, 0.0304, 0.2532], ["O", "8d", 0.245, 0.5417, 0.302]], "relaxed_in": "r²SCAN", "starting_structure": "a measured one from the Crystallography Open Database"}, "values": {"refractive_index_at_long_wavelengths": 1.78, "electronic_permittivity": 3.17, "refractive_index_at_589_nm": 1.81, "refractive_index_at_589_nm_by_polarisation": {"along a": 1.8, "along b": 1.84, "along c": 1.78}, "birefringence_at_long_wavelengths": 0.054, "birefringence_at_589_nm": 0.058, "abbe_number": 41, "onset_of_direct_absorption_at_1_per_μm_eV": 5.91, "onset_above_band_gap_eV": 0.22, "onset_of_direct_absorption_at_10_per_μm_eV": 6.1, "direct_absorption_at_589_nm_per_μm": 0, "efficiency_of_an_ideal_solar_cell_0.5_μm_thick_by_direct_absorption_percent": 0.0}, "ground_state": {"method": "r²SCAN", "program": "dft", "energy_above_hull_meV_per_atom": 0, "magnetic_order": "none"}, "notes_on_the_results": {"notes": ["Every transition is moved up by 1.13 eV, which makes the least direct gap 5.69 eV, as in HSE06. That is also its band gap.", "The transition across r²SCAN's least direct gap, at Γ, is forbidden or nearly so: its Kane energy 2|p|²/m is under 0.01 eV. The first transition at that point whose mean Kane energy is 1 eV or more lies 0.46 eV higher.", "Some polarisation reaches 1 per μm at 5.86 eV, and at 5.97 eV all of them do, a spread of 0.11 eV. By axis, it is first reached at 5.97 eV along a, 5.94 eV along b and 5.86 eV along c.", "Up to 13 eV, the mean ε₂, smoothed by 0.1 eV, has a peak of 4.2 at 7.5 eV.", "The onsets share the error of HSE06's gap. In our tests on crystals other than halides to which it gave 4 to 6 eV, HSE06 missed 14 measured band gaps by 0.4 eV on average, nearly always too narrow, and 28 edges of absorption by as much, either way."]}, "run_times": {"this_property": ["HSE06 single point with band energies (52 atoms, 12 k-points, bands at 7 k-points): 43 s on 32 vCPUs (AMD EPYC).", "r²SCAN single point with independent-particle optics (52 atoms, 36 k-points, 18-point k-mesh for the optics, 363 bands, k·p interpolation between the k-points): 73 s on 16 vCPUs (AMD EPYC).", "r²SCAN single point with independent-particle optics (52 atoms, 36 k-points, 1 k-point for the optics, 94 empty bands): 33 s on 16 vCPUs (AMD EPYC).", "Together these used 51 vCPU-minutes."]}}